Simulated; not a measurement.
{"formula": "La3Ir2Ga3", "space_group": "Cmcm", "property": "orbital make-up of the electronic states", "method": {"name": "r²SCAN, with Löwdin's projections of the states", "program": "our DFT code", "known_error": "In our tests on 61 crystals, our DFT code and VASP agreed within 0.05 eV on a centre and 1 point on a share nine times in ten, but another choice of orbitals often changes a share by 10 to 60% of itself, and typically moves a centre by 0.1 eV, or by 0.3 for an early metal's d and 0.7 for a metal's p."}, "notes": ["Our DFT code projects the states on free atoms' orbitals, made orthogonal by Löwdin's method, and our own script averages over energy, so counts and shares are approximate.", "A shell's centre is the mean energy of the middle 80% of its filled states, over all its element's atoms, and its marks are the means around their 10% and 90% points. Its count includes its share of the bonds, so a formally empty shell has one too.", "Energies are from the Fermi level, and states are counted down to −12 eV, or −17 for La 5d, Ga 4s and Ga 4p. A shell may have gaps between its marks, so its centre is a mean and needn't be a level. Weight in a distant band can pull a mark far out, and the centre too.", "Densities of states are of both spins, and are converged to about 5%, except beside narrow peaks and in dips. Those at the Fermi level are averaged over about 0.1 eV, so beside a steep edge they take in its tail.", "The rest of the states lies in shells that aren't named, such as most elements' outer s, or in no orbital, as between the atoms. Most metals' empty p shells aren't projected on, so their neighbours' counts and shares take in part of that weight.", "The d shell of La is wide enough to take in part of the neighbours' states, so its weight in the filled states and at the Fermi level can be too high.", "The f shell of La is empty in the free atom, so its count is mixed in from other states, and its weight in the filled states and at the Fermi level depends much on the projection.", "These states are calculated without spin–orbit coupling, which would split Ir 5d."], "structure": {"cell": {"a": 4.251, "b": 11.056, "c": 15.682}, "sites": [["La", "4c", 0, 0.1616, 0.25], ["La", "8f", 0, 0.4396, 0.1055], ["Ir", "8f", 0, 0.2752, 0.6126], ["Ga", "4c", 0, 0.8646, 0.25], ["Ga", "8f", 0, 0.1623, 0.0343]], "relaxed_in": "r²SCAN", "starting_structure": "a calculated one from the Alexandria database"}, "values": {"filled_shells": {"La 5d": {"electrons_per_atom": 2.1, "centre_eV": -2.29, "lower_mark_eV": -6.1, "upper_mark_eV": -0.3}, "La 4f": {"electrons_per_atom": 0.2, "centre_eV": -1.62, "lower_mark_eV": -4.1, "upper_mark_eV": -0.2}, "Ir 5d": {"electrons_per_atom": 8.0, "centre_eV": -2.59, "lower_mark_eV": -4.0, "upper_mark_eV": -1.3}, "Ga 4s": {"electrons_per_atom": 1.2, "centre_eV": -6.43, "lower_mark_eV": -8.2, "upper_mark_eV": -2.4}, "Ga 4p": {"electrons_per_atom": 2.0, "centre_eV": -2.44, "lower_mark_eV": -5.4, "upper_mark_eV": -0.4}}, "states_at_the_fermi_level_per_eV_per_atom": 0.72, "mean_states_per_eV_per_atom_in_ranges_from_the_fermi_level": {"−1.5 to 0 eV": 0.62, "−0.3 to 0 eV": 0.72, "0 to 0.3 eV": 0.69, "0 to 1.5 eV": 0.73}, "shares_at_the_fermi_level_percent": {"La 5d": 39, "Ga 4p": 30, "Ir 5d": 15, "La 4f": 6, "Ga 4s": 2, "the rest": 8}, "states_at_the_fermi_level_per_eV_per_atom_of_its_element": {"La 5d": 0.76, "La 4f": 0.11, "Ir 5d": 0.44, "Ga 4s": 0.047, "Ga 4p": 0.57}}, "ground_state": {"method": "r²SCAN", "program": "our DFT code", "energy_above_hull_meV_per_atom": 35, "magnetic_order": "none"}, "notes_on_the_results": {"notes": ["Within 1.5 eV of the Fermi level the density of states, per eV and atom and averaged over about 0.1 eV, is highest (0.98) at the upper end of that range. Within 1.5 eV of the Fermi level it is lowest (0.46) at +1.25 eV."]}, "run_times": {"this_property": ["Our DFT code, r²SCAN single point with density of states (16 atoms, 243 k-points, 1,445-point k-mesh for the density of states): 94 s on 16 vCPUs (AMD EPYC)."]}}